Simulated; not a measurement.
{"formula": "SrCo2V2O8", "space_group": "I4_1cd", "property": "electronic permittivity and Born charges", "method": {"name": "HSE06 perturbation theory, with the ions held, on the structure from r²SCAN+U (U = 2.3 eV on Co and 1 eV on V), in its magnetic order", "program": "dft", "known_error": "In our tests of HSE06 on 15 magnetic insulators, beside four in which it gave no value or didn't finish, the electronic permittivity was typically 6% from the measured one, and no crystal's mean error was much over 10%, except in two compounds of Eu, whose values were 20 and 51% too high."}, "notes": ["The indices and the reflectance, at normal incidence, hold well below the gap and above the vibrations, and the polarisability is by Clausius and Mossotti's relation. A single permittivity is a mean over directions, and the single index and the reflectance follow from the mean electronic permittivity. The principal indices are listed lowest first, and the birefringence is their spread.", "Tensors have x along a and y in the plane of a and b, and a Born tensor is that of the atom at its site's listed position, with a row for each direction of the field. An element's sites are numbered in the structure's order.", "The structure's stability wasn't tested in HSE06.", "The remaining notes are on the crystal's structure and ground state.", "In our tests on oxides, the gap in r²SCAN with a U missed measured ones by 0.5 eV on average, and was about as often too wide as too narrow.", "r²SCAN+U can choose the wrong magnetic order, or give one to a crystal that really has none."], "structure": {"cell": {"a": 12.256, "c": 8.457}, "sites": [["Sr", "8a", 0, 0, 0], ["Co", "16b", 0.1666, 0.1702, 0.2883], ["V", "16b", 0.0796, 0.2616, 0.9178], ["O", "16b", 0.0007, 0.173, 0.3197], ["O", "16b", 0.0035, 0.3554, 0.5076], ["O", "16b", 0.1559, 0.1831, 0.048], ["O", "16b", 0.1594, 0.332, 0.782]], "relaxed_in": "r²SCAN+U (U = 2.3 eV on Co and 1 eV on V)", "starting_structure": "a calculated one from the Materials Project"}, "values": {"electronic_permittivity": 4.19, "refractive_index": 2.05, "principal_refractive_indices": [2.039, 2.051, 2.051], "birefringence": 0.013, "reflectance_below_the_gap": 0.118, "electronic_polarisability_Å3_per_formula_unit": 19.5, "electronic_permittivity_tensor": [[4.21, 0, 0], [0, 4.21, 0], [0, 0, 4.16]], "born_charges_e": [{"site": "Sr", "mean": 2.74, "tensor": [[2.89, -0.11, 0], [0.16, 2.88, 0], [0, 0, 2.46]]}, {"site": "Co", "mean": 2.5, "tensor": [[2.45, -0.11, 0.37], [-0.01, 2.5, -0.36], [0.08, -0.1, 2.55]]}, {"site": "V", "mean": 4.0, "tensor": [[4.27, -0.04, -0.01], [-0.03, 3.85, 0.18], [-0.07, -0.28, 3.89]]}, {"site": "O1", "mean": -1.86, "tensor": [[-2.3, 1.07, 0.73], [0.97, -1.93, -0.52], [0.74, -0.64, -1.37]]}, {"site": "O2", "mean": -1.99, "tensor": [[-2.38, -1.02, -0.75], [-1.0, -2.04, -0.67], [-0.74, -0.71, -1.55]]}, {"site": "O3", "mean": -2.0, "tensor": [[-2.04, 0.86, -1.2], [0.62, -1.62, 0.66], [-1.06, 0.9, -2.36]]}, {"site": "O4", "mean": -2.02, "tensor": [[-2.14, -0.75, 1.26], [-0.57, -1.51, 0.7], [1.07, 0.8, -2.4]]}]}, "ground_state": {"method": "r²SCAN+U", "program": "dft", "energy_above_hull_meV_per_atom": 0, "magnetic_order": "antiferromagnetic"}, "run_times": {"this_property": ["HSE06 single point (52 atoms, 3×3×3 k-mesh, spin-polarised): 2.3 h on 16 vCPUs (Intel Xeon).", "HSE06 DFPT permittivity and Born charges with their ground state (52 atoms, 3×3×3 k-mesh, further k-points of its own for the field's response, spin-polarised): 74 min on 32 vCPUs (Intel Xeon).", "Together these used 76 vCPU-hours."]}}